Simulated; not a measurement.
{"formula": "BaCaAu2", "space_group": "Amm2", "property": "plasma frequency and Fermi velocity", "method": {"name": "r²SCAN", "program": "The DFT code and BoltzTraP2 26.3.1", "known_error": "In our tests on 28 metals, its plasma frequencies missed the measured ones by 13% in the median and were mostly too high, most of all in the magnets Fe and FeSn, at 1.7 and 2.6 times the measured."}, "notes": ["BoltzTraP2 interpolated the bands from 770 irreducible k-points. The sums over the Fermi surface are at 300 K, without spin–orbit coupling. The plasma frequency is Drude's, unscreened. All electrons are taken to have one mean free path λ, which isn't calculated. Correlations that make electrons heavier are left out."], "structure": {"cell": {"a": 4.757, "b": 4.248, "c": 11.723}, "sites": [["Ba", "2a", 0, 0, 0], ["Ca", "2b", 0.5, 0, 0.2745], ["Au", "2a", 0, 0, 0.7237], ["Au", "2b", 0.5, 0, 0.5714]], "relaxed_in": "r²SCAN", "starting_structure": "a calculated one from the Alexandria database"}, "values": {"plasma_frequency_eV": 3.79, "rms_fermi_velocity_1e5_m_per_s": 4.96, "resistivity_times_mean_free_path_1e-16_ohm_m2": 18.8, "lowest_plasma_frequency_eV": 2.95, "highest_plasma_frequency_eV": 4.35, "resistivity_times_mean_free_path_along_best_axis_1e-16_ohm_m2": 15.4, "resistivity_times_mean_free_path_along_worst_axis_1e-16_ohm_m2": 29.5}, "ground_state": {"method": "r²SCAN", "program": "dft", "energy_above_hull_meV_per_atom": 47, "magnetic_order": "none"}, "notes_on_the_results": {"notes": ["The plasma frequency is 4.35 eV along a, 3.92 along b and 2.95 along c, with a root mean square of 3.79. On their own k-mesh, these sums have 0.66 states per eV and atom at the Fermi level.", "The resistivity times λ is 15.4 × 10⁻¹⁶ Ω m² along a, 16.4 along b and 29.5 along c, with a harmonic mean of 18.8."]}, "run_times": {"this_property": ["r²SCAN single point with band energies, 4 runs (4 atoms, 420 k-points): from 27 s (bands at 122 k-points) to 46 s (bands at 320 k-points) on 4 vCPUs (Intel Xeon), summing to 2.7 min.", "r²SCAN single point with band energies (4 atoms, 420 k-points, bands at 770 k-points): 18 s on 16 vCPUs (Intel Xeon).", "BoltzTraP2, band interpolation and Boltzmann transport, 3 runs (4 atoms, 3 bands): from 5 s (122 irreducible k-points) to 7 s (770 irreducible k-points) on 4 vCPUs (Intel Xeon), summing to 19 s.", "Together these used 17 vCPU-minutes."]}}